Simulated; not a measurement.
{"formula": "UO2", "space_group": "Fm-3m", "property": "the elastic constants, and the bulk, shear and Young's moduli", "method": {"name": "small strains, starting from the crystal as relaxed in vdW-DF3-opt2", "program": "VASP 6.6.1", "run_in": "vdW-DF3-opt2", "as_run": ["VASP strained the relaxed crystal, in vdW-DF3-opt2."], "in_general": "The cell is strained slightly along each independent direction, its atoms are relaxed, and the elastic constants are read from the stresses, in the ground state's own method and magnetic order. The moduli are Hill's means for a dense polycrystal at 0 K. They say how a perfect crystal gives at first, and nothing of when it yields or breaks. Our DFT code, VASP or ABINIT gives the forces and stresses, and our own scripts fit the constants to them. Outside our DFT code they also relax the atoms, and they correct VASP's stress for its cutoff.", "caveats": ["The ground state's runs didn't search the filling of the open d or f shell, so a state of lower energy, perhaps with a gap, may have been missed."]}, "notes": ["VASP strained the relaxed crystal, in vdW-DF3-opt2."], "values": {"bulk_modulus_in_GPa": 213, "shear_modulus_in_GPa": 95, "Young's_modulus_in_GPa": 247}, "structure": {"cell": {"a": 5.391}, "sites": [["U", "4a", 0, 0, 0], ["O", "8c", 0.25, 0.25, 0.25]], "relaxed_in": "vdW-DF3-opt2", "starting_structure": "a measured one from the Crystallography Open Database"}, "notes_on_the_results": {"notes": ["Elastic constants in GPa (atoms relaxed under strains of about 2%): C₁₁ = 387, C₁₂ = 126, C₄₄ = 76.1.", "A polycrystal, by Hill's mean: bulk modulus 213 GPa, shear modulus 94.6 GPa, Young's modulus 247 GPa, Poisson's ratio 0.31."]}, "run_times": {"this_calculation": ["The learned potential PET-OMat, finite-difference Hessian to precondition DFT's relaxation, 3 runs (3 atoms): 1 to 9 s each on 4 vCPUs (AMD EPYC), summing to 17 s.", "VASP, vdW-DF3-opt2 relaxation in a fixed cell for the elastic constants, 3 runs (3 atoms, 19×19×19 k-mesh, spin-polarised): from 97 s (1 step) to 9.5 min (3 steps) on 16 vCPUs, summing to 19 min.", "Together these used 5.0 vCPU-hours."]}}